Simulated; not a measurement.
{"film": "amorphous InGaZnO₄", "defect": "one H in an oxygen vacancy", "method": "Plane-wave PAW DFT in VASP 6.6.1, with the potentials In_d, Ga_d_GW, Zn, O and H, at 450 eV, in a periodic amorphous cell of about 72 metal atoms, made self-consistent at the one k-point (¼, ¼, ¼). Each run begins with a rough one in PBEsol, which in a charged cell gives a BRMIX warning, as it starts from neutral atoms. Every run is a single point at a structure that r²SCAN relaxed in our DFT code, in a cell that a learned potential had quenched. A defect's structure is a minimum from a search about one site. It needn't be the lowest there, nor its charge the stable one. The cell has one defect for about 100 O, and a uniform background cancels any charge. Its O are matched to the perfect film's by the least movement, which also names any vacant site, and a distance from the defect is from the nearest of that site and its H. r²SCAN and LAK are meta-GGAs, and HSE06 is a screened hybrid. A shift is a core electron's binding energy, as XPS sees it, less its element's mean in the perfect cell. An initial-state shift has no hole, and is that of the depth of r²SCAN's 1s level, for the metals too. A shift with the hole comes from the cost in total energy of taking an electron from one atom's O 1s, In 3d, Ga 2p or Zn 2p shell and out of the cell, while the valence electrons relax, without spin, and the atoms and the other core electrons are held. That cost less the 1s level's depth is set against its mean over eight O, or two atoms of that metal, drawn at random from the perfect cell, and the difference is added to the initial-state shift. A defect's cell is aligned with the perfect one on the levels of the half of the atoms that lie furthest from the defect. The atoms described are any hydroxyl's O, the nearest metal to any H on metal and, where electrons are trapped, the nearby metal or pair of metals whose spheres gain most s electrons in r²SCAN. Beside an H, those must also match the metals that hold the electrons in our DFT code. If that leaves no O or no metal, the most changed one is added, which is that within 4 Å whose 1s level the defect moves most, up or down. In, Ga and Zn count as bonded to O within 2.65, 2.35 and 2.5 Å, and to H within 2.45, 2.2 and 2.25, and H to O within 1.3.", "film's_making": "The film is modelled by 8 cubic, periodic and stoichiometric cells of 168 atoms, with no surface and no hydrogen of their own. A learned potential cooled each from a melt, at 10 K/ps from 1,900 to 700 K, at no pressure. r²SCAN relaxed the cells to zero pressure, though a cube keeps a shear stress of about 1 GPa, and aged them: it put a vacancy (neutral, and +2) or a proton at each O, or a hydride beside each metal atom, relaxed, undid that and relaxed again, and kept any form that was over 0.04 eV lower with no O–O or metal–metal bond. A wider search can still find lower ones. A sputtered or ALD film isn't made so, and its structure may differ.", "known_errors": "An initial-state shift can have the wrong sign beside a defect: in our first 450 or so defects, r²SCAN's hole added 0.4 to 1.0 eV at a hydroxyl, and took 0.3 to 1.0 eV from a metal with trapped electrons, 0.2 ± 0.1 from a hydride's metal and 0.1 ± 0.2 from an O beside a vacancy. Beside a charged defect that was alone, with no free carriers, the shifts would be roughly 0.2 eV higher for each positive charge and lower for each negative one, which can be 100% of them, and that isn't added. The few drawn atoms leave the zero of the shifts with a hole unsure by about 0.04 eV, or 8% of a shift of 0.5 eV. In five defects' cells, a cutoff of 600 eV or four k-points moved r²SCAN's shifts by at most 0.01 eV, or 2% of their mean size. Between gases, such shifts were within about 5% of those of PySCF with all electrons, though each metal had only two or three gases. No larger cell was tried, and no second code has repeated a film.", "lab_check": "Against hydroxyls' measured O 1s shifts in eight crystalline hydroxides and oxyhydroxides, r²SCAN's were 14% (0.16 eV) off on average, mostly too small, which passes our bar of 25%. LAK's and HSE06's were 12% off. In amorphous InGaZnO₄, ZnGa₂O₄ and ZnAl₂O₄, seven separations of O 1s from a metal's line, less the same in that metal's own oxide, were 92% (0.23 eV) off in r²SCAN, which misses that bar, though the sources themselves scatter by 0.1 to 0.3 eV. The shifts of metal–metal bonds in GaSe and InSe had the right sign and were 33% too small, but are too few for a test. No shift at a vacancy or a hydride was checked.", "series": "XPS shifts: single H atoms in oxygen vacancies in amorphous InGaZnO₄", "cell": {"name": "cell 2, site 148", "atoms_with_no_defect": "In24 Ga24 Zn24 O96", "side_Å": 12.93, "film's_density_g/cm³": 5.84}, "charge": "+1", "hydrogen_is": "H on metal", "metals_about_the_vacant_site_in_the_perfect_film": "In2GaZn", "atoms_within_4_Å_of_the_defect_or_described_below,_by_their_numbers_in_this_cell,_xyz_in_Å": "the vacant site: -0.41 0.03 0.04; H 167: 0.00 0.00 0.00; Ga 24: 1.17 0.97 -0.75; In 13: -0.08 -1.66 -1.48; Zn 64: -2.54 0.75 -0.54; In 5: -1.37 -1.17 1.84; O 112: 0.54 0.21 -2.46; O 93: 1.85 1.40 1.02; O 146: -1.98 -0.79 -1.83; O 142: -0.34 -2.55 0.44; O 126: -2.01 2.39 0.43; O 78: -3.12 -0.29 1.02; O 120: 0.68 2.77 -1.05; O 129: 2.93 0.35 -1.35; O 115: 0.10 -0.58 3.21; Zn 55: -1.25 0.60 -3.14; Zn 53: 1.22 1.12 2.99; O 131: 1.94 -2.57 -1.27; O 135: -1.96 2.18 -2.20; Ga 33: -1.14 3.36 -0.89; Zn 56: 1.51 -3.57 0.38; In 4: 1.27 3.60 0.96; Ga 30: 3.47 -1.49 -1.14", "about_this_form": ["A wider search in r²SCAN has since found a lower form at this site and charge."], "atoms": [{"line": "O 1s of atom 146", "is": "the most changed O within 4 Å", "neighbours_(and_how_many_O_each_metal_has)": "Zn at 1.93 Å (4 O), Zn at 2.04 Å (4 O), Zn at 2.09 Å (5 O), In at 2.13 Å (5 O)", "from_the_defect_Å": 2.58, "in_the_perfect_film": "Zn at 1.87 Å (4 O), Zn at 2.00 Å (4 O), In at 2.13 Å (6 O), Zn at 2.20 Å (6 O)", "moved_from_there_Å": 0.23, "initial-state_shift_in_r²SCAN_eV": 0.41, "of_which_the_change_from_the_perfect_film_eV": 0.48, "shift_with_the_hole_eV": {"r²SCAN": 0.4, "LAK": 0.4, "HSE06": 0.38}}, {"line": "Ga 2p of atom 24", "is": "the nearest metal to an H on metal", "neighbours": "O at 1.89, 1.94, 1.97 and 1.97 Å; H at 1.69 Å; nearest metal In at 3.00 Å", "from_the_defect_Å": 1.69, "in_the_perfect_film": "O at 1.89, 1.90, 1.94, 1.96 and 2.04 Å; nearest metal In at 2.98 Å", "moved_from_there_Å": 0.11, "initial-state_shift_in_r²SCAN_eV": 0.7, "of_which_the_change_from_the_perfect_film_eV": 0.29, "shift_with_the_hole_eV": {"r²SCAN": 0.44, "LAK": 0.5, "HSE06": 0.46}}], "other_atoms_within_4_Å": {"columns": "the atom (and its neighbours), its distance from the defect in Å, its initial-state shift in r²SCAN, and the change in that from the perfect film, in eV", "rows": ["In 13 (5 O and 1 H, was 6 O) 2.23 0.38 0.37", "Zn 64 (5 O, was 6 O) 2.32 -0.03 0.46", "In 5 (5 O, was 6 O) 2.37 0.83 0.45", "O 112 (In2GaZn) 2.52 0.55 0.21", "O 93 (In2GaZn) 2.54 0.41 0.10", "O 142 (In3Zn) 2.61 0.71 0.46", "O 126 (InGaZn) 2.88 -0.42 0.25", "O 78 (In2Zn2) 2.90 0.67 0.47", "O 120 (In2Ga2) 3.04 0.66 0.09", "O 129 (In3Ga2) 3.25 0.57 0.12", "O 115 (InGaZn2) 3.26 0.98 0.34", "Zn 55 (4 O) 3.34 0.12 0.21", "Zn 53 (4 O) 3.42 0.10 0.03", "O 131 (In2GaZn) 3.46 0.76 0.14", "O 135 (Ga2Zn2) 3.48 0.14 0.21", "Ga 33 (5 O) 3.53 -0.19 0.14", "Zn 56 (4 O) 3.89 0.76 0.20", "In 4 (5 O) 3.94 -0.15 0.03", "Ga 30 (4 O) 3.95 0.17 0.10"]}, "initial-state_shifts_in_r²SCAN_of_the_cell's_95_O": {"mean_change_from_the_perfect_film_of_the_11_within_4_Å_eV": 0.26, "greatest_eV": {"here": 0.98, "at_the_same_sites_in_the_perfect_film": 0.64}, "number_over_+0.8_eV": {"here": 1, "at_the_same_sites_in_the_perfect_film": 0}}, "rough_addition_to_the_shifts_beside_the_defect_if_it_were_alone,_with_no_background_or_free_carriers,_as_a_point_charge_in_the_film's_calculated_static_permittivity_eV": 0.2, "mean_seconds_for_one_hole_on_16_vCPUs,_with_the_last_two_starting_from_r²SCAN's_orbitals": {"the start in PBEsol": 248, "r²SCAN": 376, "LAK": 478, "HSE06": 2514}, "run_times": ["r²SCAN ground state, with core levels and field gradients, in VASP, 2 runs (168 atoms): 905 to 1,333 s each on 16 vCPUs (AMD EPYC, Intel Xeon).", "single points with a core hole in r²SCAN, then LAK, then HSE06, in VASP, 2 runs (168 atoms): 3,400 to 3,834 s each on 16 vCPUs (AMD EPYC).", "LAK ground state, with core levels and field gradients, in VASP (168 atoms): 2,144 s on 16 vCPUs (AMD EPYC).", "HSE06 ground state, with core levels and field gradients, in VASP (168 atoms): 3,697 s on 16 vCPUs (Intel Xeon)."]}